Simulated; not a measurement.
{"formula": "Na2Sr2Zn", "space_group": "I4/mmm", "property": "Bader charges", "method": {"name": "r²SCAN, with Bader's analysis of the density", "program": "our DFT code", "known_error": "In our tests on over 100 crystals, our DFT code's and VASP's mean charges of an element differed by 0.01 e in the median, and by about 0.3 e at most, in perchlorates, where our DFT code's match a calculation with all the electrons."}, "notes": ["A Bader charge is not an oxidation state: in a salt it's usually smaller, and in an alloy it also counts how the atoms share the space.", "Our own script averages the atoms' charges, and gives any maximum of the density on a bond between two like atoms of a non-metal or metalloid to those atoms.", "Electrons between the atoms, as in an electride, count as an atom's unless the density has a maximum there."], "structure": {"cell": {"a": 3.954, "c": 23.953}, "sites": [["Na", "4e", 0, 0, 0.1998], ["Sr", "4e", 0, 0, 0.4226], ["Zn", "2a", 0, 0, 0]], "relaxed_in": "r²SCAN", "starting_structure": "a calculated one from the Alexandria database"}, "values": {"mean_charges_e": {"Na": 0.25, "Sr": 1.0, "Zn": -2.5}, "mean_basin_volumes_Å3": {"Na": 28.9, "Sr": 31.1, "Zn": 67.2}}, "ground_state": {"method": "r²SCAN", "program": "our DFT code", "energy_above_hull_meV_per_atom": 5, "magnetic_order": "none"}, "run_times": {"this_property": ["Our DFT code, r²SCAN single point with Bader charges (5 atoms, 675 k-points): 15 s on 4 vCPUs (Intel Xeon)."]}}